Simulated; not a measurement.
{"step": "Mo((CH3)3CN)2Cl2* → Mo((CH3)3CN)2Cl* + Cl*", "covered_by": "Si*, 20 in the cell, or 11.4 a nm²", "face": "Mo(110)", "about": "Part of a network of reactions for the thermal atomic layer deposition of Mo on itself. The slab was cut from the crystal at rev-vdW-DF2's lattice (a = 3.149 Å), and is 6.7 Å thick, with its lowest 50% of atoms held. In rev-vdW-DF2's tests of this slab with Cl, CO and an adatom, a finer k-mesh than the energies' moved an energy of adsorption by up to 0.03 eV (1.5%), a wider cell (where the site was the same) by 0.02 eV (0.8%), and more held layers by 0.02 eV (0.9%), where the percentages are of those energies' mean size. ", "method": "Plane-wave PAW DFT in our DFT code. rev-vdW-DF2 made the structures and vibrations, from starts that learned potentials proposed, and r²SCAN+rVV10, optB88-vdW and RPBE are single points on those structures. optB88-vdW is close kin to rev-vdW-DF2, so their agreement shows little. RPBE has no dispersion, so it binds large fragments too weakly, to the slab and to each other. A star marks what is adsorbed. Energies are electronic, with no zero-point energy unless they say so. PET-MAD ran with D3 dispersion. The slab is Mo100, with its lowest 50 atoms held, in a cell of 1.75 nm² by 27.5 Å, with a dipole correction. Its k-mesh is 2×2 shifted for structures and 3×3 for energies, which are extrapolated from a Gaussian smearing of 0.2 eV. Each energy had a search for lower electronic states. rev-vdW-DF2's also tested for a magnet, and the other methods have spin only where it found one. In a bond or a structure the slab's atoms are marked (s) and the layer's (l), and z is from the slab's highest atom under the layer alone. Atoms count as bonded within 1.22 times the sum of their covalent radii plus 0.1 Å, and hollows of different stacking aren't told apart. Wavenumbers are with the slab held still, so by the reduced mass the stretch of a bond to one of its atoms is too low, by up to about half where that atom is much the lighter. The layer is held still too, so the stretch of a heavy atom's bond to one of its light atoms can be several times too low. The layer serves as the surface. Its atoms stay near their places in the lowest arrangement found in which all touch the slab, and none of the slab's moves by over about 1.8 Å. Each energy is taken against that layer alone. Whatever the equation names is added to the whole layer. Whether such a layer would form, or last at a process's temperature, isn't tested here. Each reactant and product is at its lowest found, in a cell of its own with the whole layer.", "the_layer_alone_in_rev-vdW-DF2": {"copies_by_their_bonds": {"Si to 3 Mo": 12, "Si to 4 Mo": 8}, "contacts_of_bonding_length_between_copies": {"Si–Si": 28}}, "search": "The learned potential PET-MAD began 18 scans and 40 guesses with the bonds half made, and refined the lowest. DFT tried 2 of its lowest paths, and a lower one may exist. Moves between sites are taken to be faster than the step.", "known_errors": ["Against 15 barriers of small molecules on Ru, Rh, Ir and NiAl, derived from measurements (three are those of functionals that match molecular beams, one of them RPBE), the mean absolute error was 0.41 eV (46% of the mean size) in rev-vdW-DF2, 0.50 (55%) in r²SCAN+rVV10, 0.35 (39%) in optB88-vdW and 0.16 (18%) in RPBE. On average rev-vdW-DF2 put the 7 from the gas 0.56 eV (77%) too low, the 5 splittings on the surface 0.29 eV (31%) too low and the 3 recombinations 0.28 eV (22%) too high. In rev-vdW-DF2, 29 differences between them of over 0.2 eV (0.87 on average) were 58% off, and 86% had the right sign. So rev-vdW-DF2 missed our pass mark (0.2 eV and 25%, with differences under 50% off and 85% right in sign). RPBE met it. Trends between faces are barely tested. No measured case had a halogen, a precursor or a large ligand, or was on Mo or a silicide.", "In all 26 whole reactions that were checked against tabulated enthalpies (of metal halides, carbonyls and RuO₄), all four methods put the way from the gaseous precursor to the film too far uphill, by a mean 1.6 to 1.9 eV a molecule (47% to 57% of the mean size). Their spread doesn't show this error, and how it's shared among the steps is unknown.", "That check is of clean faces. Among spectators only two values were checked, water's binding among O on Ru and CO's barrier to burning among O on Rh (with 0.44 of a layer, against the measured 0.5), and the mean absolute error was 0.18 eV (20% of the mean size) in rev-vdW-DF2, 0.33 (37%) in r²SCAN+rVV10, 0.18 (21%) in optB88-vdW and 0.27 (30%) in RPBE. These are too few for a pass.", "A lower arrangement may exist. A fragment that is no step's reactant has seldom had such a start.", "Of 161 random states and tops on covered faces, a search twice as long from another seed found one lower by over 0.1 eV for 29 (18%), by 1.12 eV at most, and only a higher one for 25. It found one for 1 of the 2 that had none.", "In 14 random cases with no spin in the narrower cells, VASP's r²SCAN+rVV10 gave the saddles' heights over their two ends within 0.008 eV of this program's on average (1.0% of their mean size), and 0.04 eV at worst."], "outcome": "The top is a saddle that was converged on DFT's forces, with a negative curvature along its mode. DFT relaxations from its two sides gave the structures before and after it. Those could stop at 0.05 eV/Å, so either may be a shelf and no true minimum.", "top_above_the_reactants_eV": {"covered": {"rev-vdW-DF2": 0.3, "r²SCAN+rVV10": 0.32, "optB88-vdW": 0.28, "RPBE": 0.23, "range": "0.09 eV, 32% of their mean size (0.04 eV without RPBE)"}, "clean": {"rev-vdW-DF2": 0.11, "r²SCAN+rVV10": 0.06, "optB88-vdW": 0.23, "RPBE": 0.56}}, "top_above_the_free_molecule_eV": {"covered": {"rev-vdW-DF2": -2.23, "r²SCAN+rVV10": -2.73, "optB88-vdW": -2.27, "RPBE": 0.55, "range": "3.28 eV, 169% of their mean size (0.50 eV without RPBE)", "signs": "differ, but only by RPBE's"}, "clean": {"rev-vdW-DF2": -5.42, "r²SCAN+rVV10": -6.06, "optB88-vdW": -5.31, "RPBE": -1.76}}, "rise_of_the_top_from_the_clean_face_eV": {"rev-vdW-DF2": 3.19, "r²SCAN+rVV10": 3.33, "optB88-vdW": 3.04, "RPBE": 2.31, "range": "1.02 eV, 34% of their mean size (0.29 eV without RPBE)", "signs": "agree"}, "rates": {"about": "By transition-state theory, at kT/h over the highest in free energy of the top and the two sides, with no tunnelling, diffusion or count of equivalent paths. Where two fragments meet, a constant is per site, and is to be multiplied by both coverages. The adsorbate's atoms vibrate harmonically on a rigid slab, with imaginary modes and those under 50 cm⁻¹ raised to that, which understates the entropy of what is loosely bound. They leave out the layer's own vibrations and the entropy of its arrangements. The products apart have no energy here, so no rise to them is counted.", "°C": [200, 300, 400], "forward": {"rev-vdW-DF2_zero_point_change_to_the_top_eV": -0.02, "rev-vdW-DF2_prefactor_over_the_top_at_300_°C_per_s": "7.2e+12", "log10_rate_constant_per_s": {"rev-vdW-DF2": [9.9, 10.4, 10.8], "r²SCAN+rVV10": [9.7, 10.3, 10.7], "optB88-vdW": [10.1, 10.6, 11.0], "RPBE": [10.6, 11.0, 11.3], "range": [0.9, 0.7, 0.6], "range_without_RPBE": [0.4, 0.3, 0.3]}}, "from_the_gas": {"about": "Of an ideal gas that is trapped at every collision, and then either leaves or takes this step, on 15 sites a nm².", "collisions_per_site_and_s_at_10_Pa": [4600.0, 4200.0, 3900.0], "log10_chance_per_collision": {"rev-vdW-DF2": [0.0, 0.0, 0.0], "r²SCAN+rVV10": [0.0, 0.0, 0.0], "optB88-vdW": [0.0, 0.0, 0.0], "RPBE": [-14.7, -13.6, -12.7], "range": [14.7, 13.6, 12.7], "range_without_RPBE": [0.0, 0.0, 0.0]}}}, "in_rev-vdW-DF2": {"apart": {"Mo((CH3)3CN)2Cl2*": "Mo to 4 Si; N to 1 Si (×2); Cl to 1 Si"}, "along_the_path": {"before": {"eV_against_the_top_on_the_structures_mesh": -0.27, "parting_Mo1–Cl31_Å": 2.61, "bonded": "Mo to 4 Si; N to 1 Si (×2); Cl to 1 Si"}, "top": {"eV_against_the_top_on_the_structures_mesh": 0.0, "parting_Mo1–Cl31_Å": 3.07, "bonded": "Mo to 4 Si; N to 1 Si (×2); Cl to 1 Si"}, "after": {"eV_against_the_top_on_the_structures_mesh": -0.33, "parting_Mo1–Cl31_Å": 5.17, "bonded": "Mo to 4 Si; N to 1 Si (×2); Cl to 1 Si"}}, "at_the_top": {"bonds_to_the_slab_Å": {"Mo1–Si(l)": [2.49, 2.68, 2.87, 2.97], "N15–Si(l)": [1.74], "N29–Si(l)": [1.74], "Cl31–Si(l)": [2.4]}, "own_bonds_Å": {"C2–C6": 1.53, "C6–C7": 1.53, "C6–C11": 1.54, "Mo1–N15": 1.98, "C6–N15": 1.5, "C16–C20": 1.53, "C20–C21": 1.54, "C20–C25": 1.54, "Mo1–N29": 1.99, "C20–N29": 1.5, "Mo1–Cl30": 2.3}, "bader_charge_e": -2.06, "bader_charges_e": {"Mo1": 1.32, "C2": 0.01, "C6": 0.33, "C7": 0.01, "C11": 0.02, "N15": -1.5, "C16": 0.01, "C20": 0.34, "C21": -0.01, "C25": 0.01, "N29": -1.51, "Cl30": -0.51, "Cl31": -0.62}, "work_function_eV": {"the_layer_alone": 5.12, "with_it": 4.46}, "wavenumbers_cm-1": "74i 52 66 73 76 98 100 112 119 127 136 151 179 187 196 210 215 227 241 248 270 273 280 281 300 324 363 372 379 387 393 457 470 507 508 655 711 769 778 892 894 896 902 918 924 928 932 996 1007 1009 1012 1145 1150 1191 1195 1203 1211 1337 1339 1341 1343 1369 1373 1410 1412 1415 1416 1418 1425 1433 1435 1443 1450 1456 1467 2918 2925 2928 2932 2950 2958 2984 2993 2995 2998 3005 3005 3010 3013 3020 3024 3047 3053", "structure_Å": "Mo1 0.00 0.00 3.78; C2 2.48 3.48 4.46; H3 2.66 4.29 5.17; H4 3.32 2.76 4.52; H5 2.49 3.91 3.45; C6 1.15 2.80 4.77; C7 1.23 2.20 6.17; H8 2.06 1.49 6.27; H9 0.29 1.70 6.47; H10 1.41 3.01 6.89; C11 0.00 3.81 4.73; H12 -0.08 4.27 3.73; H13 -0.96 3.33 4.95; H14 0.17 4.62 5.46; N15 0.85 1.79 3.70; C16 2.65 -3.09 4.86; H17 3.16 -3.39 5.79; H18 1.75 -3.70 4.74; H19 3.34 -3.29 4.03; C20 2.30 -1.60 4.94; C21 1.36 -1.39 6.14; H22 0.51 -2.08 6.12; H23 0.98 -0.36 6.20; H24 1.93 -1.56 7.07; C25 3.57 -0.77 5.16; H26 3.98 -0.96 6.16; H27 3.37 0.31 5.07; H28 4.35 -1.02 4.43; N29 1.61 -1.16 3.68; Cl30 -1.74 0.41 5.23; Cl31 -1.09 -2.82 4.33; Si(l) -1.21 -1.21 1.97; Si(l) 1.94 -1.35 1.98; Si(l) -1.43 1.27 1.90; Si(l) 1.02 2.00 1.99; Si(l) -1.25 -4.09 2.30"}}, "notes": ["On the clean face, the Mo–Cl distance is already 3.14 Å in the minimum before the saddle, which is past what counts as a bond. ", "In RPBE the reactant lies above the free molecule at this structure, so barriers and rates from that state mean little there."], "doubts": ["Some of these results are doubtful; see the notes after them."], "notes_on_the_results": {"doubts": ["Mo((CH3)3CN)2Cl2* moves an atom of the slab or the layer by 0.9 Å, so it doesn't simply lie on the face as that was cut.", "In rev-vdW-DF2 1 of 4 starts of Mo((CH3)3CN)2Cl2* didn't stay as they were. The lowest of those became Mo((CH3)3CN)2Cl* + Cl*, 0.18 eV above the given state, which may be short-lived.", "In rev-vdW-DF2 1 of 5 starts of Mo((CH3)3CN)2Cl2* on the clean face didn't stay as they were. The lowest of those became Mo((CH3)3CN)2Cl* + Cl*, 0.01 eV below the given state, which may be short-lived.", "On PET-MAD 58 of 112 starts of Mo((CH3)3CN)2Cl2* on the clean face broke up, so it may split as it lands. Its state is only the lowest that stayed whole.", "The top moves an atom of the slab or the layer by 0.9 Å, so it doesn't simply lie on the face as that was cut."]}, "run_times": ["a search for a fragment's layers with the learned potential PET-MAD (137 atoms): 3,176 s on 16 vCPUs (AMD EPYC).", "anneals by molecular dynamics, and relaxations with a learned potential, and not DFT (120 atoms): 84 s on one shared H100.", "relaxations with a learned potential, and not DFT (120 atoms): 1 s on one shared H100.", "rev-vdW-DF2 relaxation of a slab in our DFT code, 5 runs (120 atoms): 150 to 204 s each on 16 vCPUs (AMD EPYC, Intel Xeon).", "rev-vdW-DF2 single point on a slab in our DFT code, with a search for lower electronic states, 2 runs (120 atoms): 117 to 469 s each on 16 vCPUs (AMD EPYC).", "a search for a fragment's poses with the learned potential PET-MAD (151 atoms): 2,108 s on 16 vCPUs (AMD EPYC).", "a search for a step's saddles with the learned potential PET-MAD (151 atoms): 1,083 s on 16 vCPUs (AMD EPYC).", "rev-vdW-DF2 search for a saddle and its ends in our DFT code, with the learned potential PET-MAD choosing the steps (151 atoms): 3,429 s on 16 vCPUs (AMD EPYC).", "a run of our DFT code that needed more memory, 2 runs (120 to 151 atoms): 211 to 392 s each on 16 vCPUs (AMD EPYC, Intel Xeon).", "rev-vdW-DF2 single point on a slab in our DFT code, with a search for lower electronic states, 2 runs (120 to 151 atoms): 299 to 631 s each on 32 vCPUs (AMD EPYC, Intel Xeon).", "r²SCAN+rVV10 single point on a slab in our DFT code, with a search for lower electronic states, 2 runs (120 to 151 atoms): 321 to 1,457 s each on 16 vCPUs (AMD EPYC, Intel Xeon).", "optB88-vdW single point on a slab in our DFT code, with a search for lower electronic states, 2 runs (120 to 151 atoms): 171 to 198 s each on 16 vCPUs (AMD EPYC, Intel Xeon).", "RPBE single point on a slab in our DFT code, with a search for lower electronic states, 2 runs (120 to 151 atoms): 98 to 149 s each on 16 vCPUs (AMD EPYC, Intel Xeon).", "rev-vdW-DF2 force constants of an adsorbate by finite differences in our DFT code, 6 runs (151 atoms): 1,312 to 2,638 s each on 16 vCPUs (AMD EPYC, Intel Xeon)."]}